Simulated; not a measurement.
{"formula": "LiEuYS3", "space_group": "C2/m", "property": "altermagnetism and spin splitting", "method": {"name": "r²SCAN", "program": "dft", "known_error": "Its classing of a given order agreed with a second analysis for all 137 antiferromagnets in our tests, so it is as sure as the calculated order and structure."}, "notes": ["These values belong to the calculated collinear order, which may well not be the real one, and another order would have others.", "The remaining notes are on the crystal's structure and ground state.", "r²SCAN can make the volume of a compound of divalent Eu 5% too small.", "r²SCAN can choose the wrong magnetic order in a metal."], "caution": "The crystal's structure or ground state is in some doubt; see the notes after the results.", "values": {"is_altermagnet": false, "largest_spin_moment_within_a_sphere_μB": 6.78}, "structure": {"cell": {"a": 16.846, "b": 3.919, "c": 8.195, "beta": 104.25}, "sites": [["Li", "4i", 0.0001, 0, 0.6987], ["Eu", "4i", 0.3658, 0, 0.934], ["Y", "4i", 0.3338, 0, 0.4095], ["S", "2a", 0, 0, 0], ["S", "2d", 0, 0.5, 0.5], ["S", "4i", 0.1667, 0, 0.3547], ["S", "4i", 0.1756, 0, 0.8225]], "relaxed_in": "r²SCAN", "starting_structure": "a calculated one from the Open Quantum Materials Database"}, "ground_state": {"method": "r²SCAN", "program": "dft", "energy_above_hull_meV_per_atom": 4, "magnetic_order": "antiferromagnetic", "kind_of_order_is_decided_in_this_method": false}, "notes_on_the_results": {"notes": ["In the calculated order, spins are parallel out to 7.28 Å, and opposed in all of the Eu–Eu pairs at 7.48 Å and in none at 7.84 Å. The real crystal's pattern can be another.", "It isn't an altermagnet, since a translation takes one spin's atoms to the other's, which makes the two spins' bands the same at every k-point. None of the orders that were searched is one.", "The remaining notes are on the crystal's structure and ground state.", "The magnetic order is undecided, since the lowest states are too close to rank with confidence.", "r²SCAN puts europium's filled 4f states too high, which often closes a gap. In that functional the crystal's electrons nearly fill whole bands, so the real one may well be a semiconductor."]}}